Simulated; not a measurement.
{"formula": "Cu2ScGaO4", "space_group": "P-3m1", "property": "point defect", "of": {"defect": "Ga on Sc's site"}, "method": {"name": "r²SCAN supercell at one k-point, searched from several starting structures in PBEsol, corrected for its size, and set against HSE06's band edges", "program": "VASP 6.6.1, with our DFT code for the band edges and the permittivity, and pydefect 0.10.1 for the correction", "known_error": "This sort of defect wasn't checked systematically, but donors' levels deeper than 0.1 eV were 0.4 eV from measured ones on average, and anion vacancies' 0.6 eV, and localised holes were up to 0.8 eV too deep; formation energies were 0.5 eV off for Schottky and Frenkel pairs, nearly all in halides, and a like calculation of neutral oxygen vacancies was 0.8 eV off."}, "notes": ["Charges from +2 to −2 were calculated, in a supercell of 96 atoms whose images lie 10.7 Å apart. There, at one mean-value k-point, away from Γ, VASP relaxed 14 defect structures with PBEsol, and then, with r²SCAN, the best at each charge that the defect held. A relaxation stops, often at its first step in the second functional, once it is predicted to gain under 4 meV more in the first or 8 meV in the second, and that gain is counted. One that runs out of steps may have up to 50 meV left. The size correction (after Kumagai and Oba) uses a static permittivity of 7.4 to 13.1 by axis.", "The remaining notes are on the crystal's structure and ground state.", "r²SCAN binds monovalent Cu in oxides too weakly against divalent Cu and the metal, by about 0.1 eV for each Cu atom in our test against measurement. So it makes Cu₂O unstable against CuO and Cu, though the real one is stable.", "r²SCAN puts Cu's and Ag's filled d levels too high, so such a compound's gap is typically 0.8 to 1.5 eV too narrow, and can close."], "caution": "Some of these results are doubtful; see the notes after them.", "values": {"host_band_gap_eV": 2.52, "stable_charges": [1, 0], "transition_levels": [{"charges": "+1/0", "above_valence_band_eV": 0.13, "below_conduction_band_eV": 2.39}], "formation_energy_with_fermi_level_at_valence_band_top_eV": {"+1": -0.24, "0": -0.1}, "formation_energy_with_fermi_level_in_mid_gap_eV": -0.1, "growth_for_these_energies": {"favours_the_defect": "most", "chemical_potentials_from_elements_at_0_K_eV": {"Ga": -2.95, "Sc": -7.33}, "in_equilibrium_with": ["the phases into which the crystal would decompose, in its place", "elemental Cu", "solid CuO from the Materials Project", "solid Sc₂O₃ from the Materials Project", "solid CuGaO₂ from the Materials Project"]}, "unpaired_electrons": {"+1": 1, "0": 0}}, "structure": {"cell": {"a": 3.092, "c": 11.411}, "sites": [["Cu", "2d", "1/3", "2/3", 0.2538], ["Sc", "1a", 0, 0, 0], ["Ga", "1b", 0, 0, 0.5], ["O", "2d", "1/3", "2/3", 0.0937], ["O", "2d", "1/3", "2/3", 0.4154]], "relaxed_in": "r²SCAN", "starting_structure": "a calculated one from the Open Quantum Materials Database"}, "ground_state": {"method": "r²SCAN", "program": "our DFT code", "energy_above_hull_meV_per_atom": 38, "magnetic_order": "none"}, "notes_on_the_results": {"notes": ["Aligned by the mean electrostatic potential, HSE06's valence-band top lies 0.76 eV below r²SCAN's, and its conduction-band bottom 0.35 eV above r²SCAN's, whose gap is 1.41 eV with the supercell's settings. Unless it is said below, a deep level stays put while those edges move, so its depth changes by that edge's shift.", "At the level (+1/0) the hole is localised on and around one Cu (one with 2 O neighbours), though it is at the point of spreading. Its energy is taken from the orbital that it empties, in the distorted cell with that orbital filled, since r²SCAN would spread it out, and moves with the valence-band top from r²SCAN to HSE06. In our tests holes that spread this far over their neighbours came out 0.2 to 0.3 eV too deep in a cell of the usual size.", "At a charge of 0, it has 6 O at 1.99 Å, where Sc had 6 O at 2.08 Å. At a charge of +1 the defect has the localised hole. 26% of its orbital is on one Cu, with 45% in all on four more Cu, up to 5.3 Å away. The first Cu's 2 bonds to O, of 1.84 Å, shorten by 0.01 Å.", "These energies put the crystal 38 meV per atom above its competing phases of other formulas, so it is taken as level with them, which narrows the chemical potentials' range or fixes them.", "These further numbers aren't settled. The distortion that traps the hole costs 0.31 eV, so that its light would peak at 2.08 eV.", "O₂ is taken as no richer than at 1000 K and 1 bar, and all else is at 0 K. With the Fermi level less than 0.24 eV above the valence-band top its energy is below zero, so it would form until it had pushed the Fermi level back.", "At a charge of +1 the hole is no deeper than so loose a carrier can come out too deep, so it may not be localised at all. An electron that might trap itself beside it wasn't sought. Only the nearest neighbours are listed, so longer bonds may be left out. HSE06 often makes so wide a gap too narrow, by a few tenths of an eV or, in the widest, by over 2 eV, so levels may lie further from one edge or both than is given, and one just inside the true gap may be missed. The edges' error also passes into the formation energies of charged states, and of those with a shallow or localised carrier."]}, "run_times": {"this_property": ["Our DFT code, r²SCAN single point (8 atoms, 144 k-points): 5 s on 4 vCPUs (AMD EPYC).", "Our DFT code, HSE06 single point with band energies (8 atoms, 225 k-points, bands at 3 k-points): 69 s on 16 vCPUs (AMD EPYC).", "Our DFT code, r²SCAN single point with band energies (8 atoms, 225 k-points, bands at 4 k-points): 9 s on 4 vCPUs (AMD EPYC).", "Our DFT code, r²SCAN DFPT Γ-point phonons, permittivity and Born charges with their ground state (8 atoms, 225 k-points, further k-points of its own for the field's response): 17 s on 16 vCPUs (AMD EPYC).", "pydefect, finite-size charge corrections, 13 runs: 2 to 4 s each on 4 vCPUs, summing to 34 s.", "Its runs, timed or not, include those on the perfect crystal, and any on an element, but not those behind its hull of competing phases."]}}